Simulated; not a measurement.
{"step": "cyclo[C(CHCH)CHCHCHCH]* → CHCHCHCHCCHCH*", "face": "Rh(100)", "about": "Part of a network of reactions for the thermal atomic layer deposition of Rh on itself. The slab was cut from the crystal at rev-vdW-DF2's lattice (a = 3.811 Å), and is 7.6 Å thick, with its lowest 60% of atoms held. In rev-vdW-DF2 its surface energy is 14% above that of the lowest face that was tried, (111). In rev-vdW-DF2's tests of this slab with Cl, CO and an adatom, a finer k-mesh than the energies' moved an energy of adsorption by up to 0.01 eV (0.6%), a wider cell (where the site was the same) by 0.007 eV (0.4%), and more held layers by 0.02 eV (1.1%), where the percentages are of those energies' mean size.", "method": "Plane-wave PAW DFT in our DFT code. rev-vdW-DF2 made the structures and vibrations, from starts that learned potentials proposed, and r²SCAN+rVV10, optB88-vdW and RPBE are single points on those structures. optB88-vdW is close kin to rev-vdW-DF2, so their agreement shows little, and RPBE has no dispersion, so it binds large fragments too weakly. A star marks what is adsorbed. Each fragment is alone in its cell on a clean face, where a film that grows is crowded and rough. Energies are electronic, with no zero-point energy unless they say so. The slab is Rh80, with its lowest 48 atoms held, in a cell of 1.16 nm² by 22.5 Å, with a dipole correction. Its k-mesh is 2×2 shifted for structures and 3×3 for energies, which are extrapolated from a Gaussian smearing of 0.2 eV. Each energy had a search for lower electronic states. rev-vdW-DF2's also tested for a magnet, and the other methods have spin only where it found one. Wavenumbers are with the slab held still, so by the reduced mass the stretch of a bond to one of its atoms is too low, by up to about half where that atom is much the lighter. Reactants and products are each at their lowest found, and apart, from runs that aren't among those timed here. Atoms count as bonded within 1.22 times the sum of their covalent radii plus 0.1 Å, and hollows of different stacking aren't told apart.", "search": "The learned potential PET-MAD began 18 scans and 40 guesses with the bonds half made, and refined the lowest, which it also tried at 24 other places. Another learned potential climbed from 32 copies of the lowest tops. DFT tried 1 of the lowest paths, and a lower one may exist. Moves between sites and conformers are taken to be faster than the step. One calculator jumped between all these structures, which is the likely cause of any warning on its trajectory's energy.", "known_errors": ["Against 15 barriers of small molecules on Ru, Rh, Ir and NiAl, derived from measurements (three are those of functionals that match molecular beams, one of them RPBE), the mean absolute error was 0.41 eV (46% of the mean size) in rev-vdW-DF2, 0.50 (55%) in r²SCAN+rVV10, 0.35 (39%) in optB88-vdW and 0.16 (18%) in RPBE. On average rev-vdW-DF2 put the 7 from the gas 0.56 eV (77%) too low, the 5 splittings on the surface 0.29 eV (31%) too low and the 3 recombinations 0.28 eV (22%) too high. In rev-vdW-DF2, 29 differences between them of over 0.2 eV (0.87 on average) were 58% off, and 86% had the right sign. So rev-vdW-DF2 missed our pass mark (0.2 eV and 25%, with differences under 50% off and 85% right in sign). RPBE met it. Trends between faces are barely tested. No measured case had a halogen, a precursor or a large ligand, or was on Mo or a silicide.", "A random 162 steps were searched again on PET-MAD alone, about three times as hard and from another seed. In rev-vdW-DF2 its top was over 0.1 eV lower (about 14% of a typical barrier) in 24, and that much higher in 11. Only 10 of the lower ones were converged saddles that lead to the products, and those were at most 0.5 eV lower.", "As a test of the program alone, VASP made r²SCAN+rVV10 single points on the same structures for 1099 steps of smaller fragments without spin. Its barriers differed from our DFT code's by a mean 0.004 eV (0.6% of their mean size), and by at most 0.03."], "outcome": "The top is a saddle that was converged on DFT's forces, with a negative curvature along its mode. DFT relaxations from its two sides gave the structures before and after it. Those could stop at 0.05 eV/Å, so either may be a shelf and no true minimum.", "top_above_the_reactants_eV": {"rev-vdW-DF2": 1.03, "r²SCAN+rVV10": 1.04, "optB88-vdW": 1.08, "RPBE": 1.07, "range": "0.05 eV, 5% of their mean size (0.05 eV without RPBE)"}, "reaction_energy_eV": {"rev-vdW-DF2": 0.38, "r²SCAN+rVV10": 0.31, "optB88-vdW": 0.37, "RPBE": 0.39, "range": "0.08 eV, 22% of their mean size (0.07 eV without RPBE)", "signs": "agree"}, "rates": {"about": "By transition-state theory, at kT/h over the highest in free energy of the top and the two sides, with no tunnelling, diffusion or count of equivalent paths. Where two fragments meet, a constant is per site, and is to be multiplied by both coverages. The adsorbate's atoms vibrate harmonically on a rigid slab, with imaginary modes and those under 50 cm⁻¹ raised to that, which understates the entropy of what is loosely bound.", "°C": [200, 300, 400], "forward": {"rev-vdW-DF2_zero_point_change_to_the_top_eV": -0.07, "rev-vdW-DF2_prefactor_over_the_top_at_300_°C_per_s": "7.1e+12", "log10_rate_constant_per_s": {"rev-vdW-DF2": [2.5, 4.4, 5.7], "r²SCAN+rVV10": [2.4, 4.3, 5.6], "optB88-vdW": [2.0, 4.0, 5.3], "RPBE": [2.1, 4.1, 5.4], "range": [0.5, 0.4, 0.4], "range_without_RPBE": [0.5, 0.4, 0.4]}}, "backward": {"rev-vdW-DF2_zero_point_change_to_the_top_eV": -0.05, "rev-vdW-DF2_prefactor_over_the_top_at_300_°C_per_s": "1.0e+13", "log10_rate_constant_per_s": {"rev-vdW-DF2": [6.5, 7.6, 8.5], "r²SCAN+rVV10": [5.7, 7.0, 7.9], "optB88-vdW": [5.9, 7.2, 8.1], "RPBE": [6.2, 7.4, 8.3], "range": [0.8, 0.6, 0.6], "range_without_RPBE": [0.8, 0.6, 0.6]}}}, "in_rev-vdW-DF2": {"apart": {"cyclo[C(CHCH)CHCHCHCH]*": "C to 2 Rh; C to 1 Rh (×6)", "CHCHCHCHCCHCH*": "C to 2 Rh (×3); C to 1 Rh (×4)"}, "along_the_path": {"before": {"eV_against_the_top_on_the_structures_mesh": -1.01, "parting_C5–C6_Å": 1.45, "bonded": "C to 2 Rh; C to 1 Rh (×6)"}, "top": {"eV_against_the_top_on_the_structures_mesh": 0.0, "parting_C5–C6_Å": 2.01, "bonded": "C to 2 Rh (×3); C to 1 Rh (×4)"}, "after": {"eV_against_the_top_on_the_structures_mesh": -0.48, "parting_C5–C6_Å": 2.65, "bonded": "C to 2 Rh (×3); C to 1 Rh (×4)"}}, "at_the_top": {"bonds_to_the_slab_Å": {"C1–Rh(s)": [2.0, 2.11], "C3–Rh(s)": [2.39], "C5–Rh(s)": [2.04, 2.22], "C6–Rh(s)": [2.11, 2.13], "C8–Rh(s)": [2.18], "C10–Rh(s)": [2.13], "C12–Rh(s)": [2.11]}, "own_bonds_Å": {"C1–C3": 1.42, "C3–C5": 1.46, "C6–C8": 1.44, "C8–C10": 1.46, "C5–C12": 1.44, "C10–C12": 1.47}, "bader_charge_e": -0.54, "bader_charges_e": {"C1": -0.22, "C3": -0.06, "C5": -0.19, "C6": -0.21, "C8": -0.07, "C10": -0.07, "C12": -0.05}, "work_function_eV": {"clean": 5.37, "with_it": 4.47}, "d_band_centre_of_the_bonded_atoms_when_clean_eV": -1.69, "largest_move_of_a_slab_atom_Å": 0.16, "wavenumbers_cm-1": "400i 112 149 218 291 352 357 391 410 503 506 526 553 609 711 720 756 786 811 835 867 912 945 993 1042 1071 1139 1163 1189 1284 1304 1321 1364 2976 2995 3014 3029 3037 3046", "structure_Å": "C1 0.00 0.00 1.63; H2 -0.03 0.87 2.30; C3 -0.69 -1.18 2.03; H4 -1.41 -1.12 2.86; C5 -0.24 -2.52 1.67; C6 -1.54 -4.05 1.74; H7 -2.45 -3.93 2.34; C8 -0.59 -5.08 2.06; H9 -0.90 -5.93 2.68; C10 0.82 -4.70 2.06; H11 1.52 -5.28 2.67; C12 0.94 -3.24 2.06; H13 1.68 -2.75 2.71; Rh(s) 1.26 0.04 0.07; Rh(s) -1.49 0.03 0.14; Rh(s) 1.29 -2.66 0.06; Rh(s) -1.56 -2.68 0.13; Rh(s) -1.50 -5.42 0.11; Rh(s) 1.23 -5.35 0.07"}}, "run_times": ["a search for a fragment's poses with the learned potential PET-MAD (93 atoms): 777 s on 16 vCPUs (AMD EPYC).", "a search for a step's saddles with the learned potential PET-MAD (93 atoms): 696 s on 16 vCPUs (AMD EPYC).", "rev-vdW-DF2 search for a saddle and its ends in our DFT code, with the learned potential PET-MAD choosing the steps (93 atoms): 544 s on 16 vCPUs (Intel Xeon).", "rev-vdW-DF2 relaxation of a slab in our DFT code (80 atoms): 67 s on 16 vCPUs (Intel Xeon).", "rev-vdW-DF2 single point on a slab in our DFT code, with a search for lower electronic states, 3 runs (80 to 93 atoms): 26 to 1,280 s each on 16 vCPUs (AMD EPYC, Intel Xeon).", "r²SCAN+rVV10 single point on a slab in our DFT code, with a search for lower electronic states, 2 runs (80 to 93 atoms): 176 to 309 s each on 16 vCPUs (AMD EPYC, Intel Xeon).", "optB88-vdW single point on a slab in our DFT code, with a search for lower electronic states, 2 runs (80 to 93 atoms): 56 to 98 s each on 16 vCPUs (AMD EPYC, Intel Xeon).", "RPBE single point on a slab in our DFT code, with a search for lower electronic states, 2 runs (80 to 93 atoms): 41 to 104 s each on 16 vCPUs (Intel Xeon).", "searches for saddles and their ends with a learned potential, and not DFT (93 atoms): 20 s on one shared H100.", "rev-vdW-DF2 force constants of an adsorbate by finite differences in our DFT code, 3 runs (93 atoms): 520 to 1,149 s each on 16 vCPUs (AMD EPYC, Intel Xeon)."]}